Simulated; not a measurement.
{"material": "amorphous Mo₄₆Ni₂₇W₂₇", "nominal_atomic_percent": {"Mo": 46.0, "Ni": 27.0, "W": 27.0}, "how_its_cells_were_made": "The learned potential PET-MAD-S 1.6 cooled 6 melts of about 100 atoms (starting temperature 2300 to 2700 K) at 18 to 53 K/ps, with its pressure corrected to DFT's, to 45% of their starting temperature, and then to 300 K in a few ps. VASP, in r²SCAN at one k-point, without spin, then relaxed each glass's atoms and volume at 0 K. So fast a quench leaves more disorder than a real glass has, and the composition may really crystallise or unmix.", "cells": 5, "density": {"method": "The volume that VASP's r²SCAN gave after the learned potential's quench.", "known_error": "Against 31 measured amorphous metals it was 3% high on average, and its root-mean-square error in a change was 9%.", "g_per_cm3": 12.5}, "resistivity": {"method": "Calculated by the Kubo–Greenwood formula, in r²SCAN without spin, by our plane-wave PAW DFT code, at 500 eV on a shifted 3×3×3 mesh. The formula's delta function is broadened to a half-width of 0.1 eV at 1/e of its height. The cells' conductivities are averaged over the axes and then over the cells. The structure is VASP's relaxed one, with no thermal motion, so the temperature enters only by the Fermi function. Spin–orbit coupling, localisation beyond the cell, and a real sample's impurities, voids and surfaces are left out.", "known_error": "It narrowly missed our bar on 93 measured amorphous metals with under 40% of Mn, Fe and Co. It was about 10% low on average, and the root-mean-square error of the logarithm was 26% (32% among films), against 53% for one constant. By a split made afterwards, the 71 that are based on transition metals give 21% against 28%, with 83% of clearly different pairs in the right order, where our bar is 85%. All ten that measure over 300 µΩ cm came out at 0.4 to 0.7 of that. Only one of the 93 held nitrogen, and none was a boride or phosphide of an early transition metal.", "numerical_tests": "In tests on other cells, a 4×4×4 mesh moved seven resistivities by −2 to +7%. In PBEsol, 200 atoms moved three glasses' by about 1%, and raised a better conductor's by 19%. Our own sum on VASP's matrix elements agreed within 3% in three cells, in r²SCAN and PBEsol.", "cautions": ["Some of these results are doubtful; see the notes after them."], "at_300_k_microohm_cm": 122.0, "its_standard_error_over_the_cells": 1.0, "by_cell_microohm_cm": {"1": 120.0, "2": 121.0, "3": 127.0, "4": 123.0, "5": 119.0}, "at_other_broadenings_microohm_cm": {"0.05 eV": 123.0, "0.2 eV": 120.0, "0.4 eV": 115.0}, "notes_on_the_results": {"cautions": ["In cell 5, the program found no broadening at which the conductivity is level at 300 K.", "Among the checked alloys that were calculated at 100 to 200 µΩ cm, one constant did as well as this method (22%), so a small difference from another such alloy may not be real."]}}, "thermal_conductivity": {"method": "The electrons' part is from the same Kubo–Greenwood sums, in r²SCAN without spin, by our plane-wave PAW DFT code. The vibrations' part is by the harmonic theory of Allen and Feldman, in r²SCAN without spin, by our plane-wave PAW DFT code. That relaxed the atoms of cells 1 and 2 again, and found the force constants by perturbation theory, at 500 eV and Γ with the levels smeared by 0.2 eV. They were interpolated to 4×4×4 wavevectors, and the theory's delta function was given a standard deviation of 0.54 meV. The structure is frozen at every temperature. Anharmonicity and the long free paths of sound waves are left out.", "known_error": "It failed our check on 17 totals from laboratories, with a root-mean-square error of the logarithm of 44%, against 42% for a guess from one resistivity for all. Without one paper's three Fe–Sn films, whose values are indirect, those are 27 and 39%. By a split made afterwards, the seven non-magnetic ones, all bulk glasses of Zr or Pd, give 9 and 15%, but are too few to judge by. The electrons' part has the resistivity's error. In five non-magnetic glasses the vibrations' part was 0.4 to 0.8 of what the measured total leaves after the Wiedemann–Franz law. Only room temperature was compared.", "total_at_300_k_w_per_m_k": 6.65, "electrons_part_at_300_k_w_per_m_k": 5.99, "their_lorenz_number_v2_per_k2": 2.43e-08, "vibrations_part_at_300_k_w_per_m_k": 0.66, "total_by_temperature_w_per_m_k": {"100 K": 2.51, "150 K": 3.6, "200 K": 4.63, "250 K": 5.64, "300 K": 6.65, "400 K": 8.68, "500 K": 10.7, "600 K": 12.8}, "notes_on_the_results": {"cautions": ["Cell 1: It had an imaginary mode of 10.1 cm⁻¹ at Γ, and was pushed along that and relaxed again."]}}, "thermopower": {"method": "The same Kubo–Greenwood sums, in r²SCAN without spin, by our plane-wave PAW DFT code.", "known_error": "It isn't converged in the mesh or the broadening, and halving or doubling that flipped its sign in about a third of 270 alloys. In three papers' nine glasses, eight of them based on Ca or Ga, its sign was right, and its root-mean-square error was 4 µV/K, against 6 for guessing zero. It didn't follow their changes with composition.", "at_300_k_microvolt_per_k": 0.8, "its_standard_error_over_the_cells": 1.0, "at_other_broadenings_microvolt_per_k": {"0.05 eV": 0.0, "0.2 eV": 0.9}}, "density_of_states": {"method": "Our sums over the same levels, in r²SCAN without spin, by our plane-wave PAW DFT code, each broadened by exp(−x²/s²) with s = 0.15 eV, and counting both spins.", "known_error": "It wasn't checked against measurements. A measured Sommerfeld coefficient is larger than the bare one, by the electrons' coupling to vibrations and spins.", "at_the_fermi_level_per_ev_and_atom": 0.83, "bare_sommerfeld_coefficient_mj_per_k2_and_mole_of_atoms": 2.0, "by_depth_below_the_fermi_level_per_ev_and_atom": {"0.5 eV": 1.02, "1 eV": 1.22, "1.5 eV": 1.37, "2 eV": 1.48, "2.5 eV": 1.58, "3 eV": 1.65, "3.5 eV": 1.44, "4 eV": 1.01, "4.5 eV": 0.98, "5 eV": 0.88, "5.5 eV": 0.52, "6 eV": 0.22, "6.5 eV": 0.15, "7 eV": 0.1, "7.5 eV": 0.09, "8 eV": 0.05}}, "thermodynamics": {"method": "Our harmonic sums over the modes of cells 1 and 2, in r²SCAN without spin, by our plane-wave PAW DFT code, at constant volume and with no part for electrons or spins.", "known_error": "They weren't checked against measurements. They leave out anharmonicity, expansion, the glass transition and the configurational entropy.", "heat_capacity_j_per_g_k": {"100 K": 0.144, "150 K": 0.181, "200 K": 0.199, "250 K": 0.209, "300 K": 0.214, "400 K": 0.22, "500 K": 0.223, "600 K": 0.224}, "vibrational_entropy_at_300_k_j_per_k_and_mole_of_atoms": 33.8, "zero_point_energy_mev_per_atom": 31.1}, "notes_on_the_results": {"remarks": ["1 of the 6 melts showed Bragg peaks at first, and ended amorphous only when cooled again, faster.", "One melt gave no relaxation. The relaxation stalled."]}, "run_times": ["r²SCAN ground state and Kubo–Greenwood sums in our DFT code, 5 runs (100 atoms): 214 to 327 s each on 16 vCPUs (AMD EPYC).", "r²SCAN relaxation, perturbation theory and Allen–Feldman sums in our DFT code, 2 runs (100 atoms): 847 to 1,671 s each on 16 vCPUs (AMD EPYC)."]}